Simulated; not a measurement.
{"formula": "Y2S3", "space_group": "Pnma", "property": "Seebeck coefficient against doping and temperature", "of": {"carriers": "holes"}, "method": {"name": "Boltzmann equation at a constant relaxation time, on HSE06's bands with spin–orbit coupling, as our own script fitted them to its levels and r²SCAN's", "program": "The DFT code and BoltzTraP2 26.3.1", "known_error": "In our tests on 16 doped crystals with gaps under 1 eV in r²SCAN, it missed 66 measured coefficients by 20 μV/K in the median, and nine in ten by under 70. Our checks add no k-points between the lines that a note describes, so a value can occasionally be off by several times what they show, above all where many bands cross near an edge, as in a supercell."}, "notes": ["Each mass is that of one parabolic band with as many holes and the same conductivity or Seebeck coefficient.", "The values without an axis are for grains of all orientations side by side.", "While one sign of carrier conducts, the coefficient depends on how the relaxation time changes with energy, and not on its length. The second set of values has scattering in proportion to the density of states, which in doped crystals missed measurements by more, nearly always falling short, and sometimes had the wrong sign.", "Doping only moves the Fermi level in the static crystal's bands, which is crude at 10²¹ per cm³. Phonon drag and polarons are left out, and whether the crystal can be so doped or so heated isn't calculated.", "The remaining notes are on the crystal's structure and ground state.", "A real form can lie above another if it is made at high pressure or temperature. DFT can also misrank two forms, as r²SCAN puts rutile above anatase, and hcp Co above bcc."], "caution": "The crystal's structure or ground state is in some doubt; see the notes after the results.", "structure": {"cell": {"a": 10.638, "b": 3.872, "c": 10.512}, "sites": [["Y", "4c", 0.0099, 0.25, 0.1869], ["Y", "4c", 0.1916, 0.25, 0.5046], ["S", "4c", 0.1188, 0.25, 0.9445], ["S", "4c", 0.273, 0.25, 0.1949], ["S", "4c", 0.4535, 0.25, 0.8729]], "relaxed_in": "r²SCAN", "starting_structure": "a calculated one from the Materials Project"}, "values": {"net_doping_per_cm3": [1e+18, 1e+19, 1e+20, 1e+21], "seebeck_coefficient_microvolt_per_K": {"300 K": [463, 271, 123, 30], "600 K": [588, 391, 210, 68], "900 K": [656, 459, 268, 107]}, "seebeck_coefficient_with_scattering_by_density_of_states_microvolt_per_K": {"300 K": [393, 201, 46, -8], "600 K": [496, 300, 120, 7], "900 K": [563, 367, 178, 31]}, "seebeck_coefficient_by_axis_microvolt_per_K": {"a": {"300 K": [474, 283, 141, null], "600 K": [603, 407, 223, 54], "900 K": [657, 459, 265, 81]}, "b": {"300 K": [485, 293, 143, 57], "600 K": [627, 431, 250, 117], "900 K": [713, 516, 325, 167]}, "c": {"300 K": [452, 260, 106, 13], "600 K": [563, 366, 184, 40], "900 K": [625, 427, 236, 71]}}, "conductivity_over_relaxation_time_1e18_per_ohm_m_s": {"300 K": [0.038, 0.37, 3.1, 19], "600 K": [0.029, 0.28, 2.6, 16], "900 K": [0.022, 0.22, 2.0, 14]}, "conductivity_over_relaxation_time_by_axis_1e18_per_ohm_m_s": {"a": {"300 K": [0.033, 0.32, 2.9, null], "600 K": [0.028, 0.27, 2.6, 18], "900 K": [0.022, 0.22, 2.1, 14]}, "b": {"300 K": [0.017, 0.17, 1.6, 15], "600 K": [0.016, 0.16, 1.6, 15], "900 K": [0.015, 0.15, 1.5, 14]}, "c": {"300 K": [0.065, 0.63, 4.8, 19], "600 K": [0.042, 0.41, 3.6, 17], "900 K": [0.028, 0.28, 2.5, 14]}}, "undoped_seebeck_coefficient_microvolt_per_K": {"900 K": -397}, "undoped_seebeck_coefficient_with_scattering_by_density_of_states_microvolt_per_K": {"900 K": -728}, "undoped_seebeck_coefficient_by_axis_microvolt_per_K": {"a": {"900 K": -279}, "b": {"900 K": -604}, "c": {"900 K": -267}}, "undoped_conductivity_over_relaxation_time_1e18_per_ohm_m_s": {"900 K": 0.00062}, "undoped_conductivity_over_relaxation_time_by_axis_1e18_per_ohm_m_s": {"a": {"900 K": 0.00052}, "b": {"900 K": 0.0007}, "c": {"900 K": 0.00064}}, "undoped_carriers_of_each_sign_per_cm3": {"900 K": 7800000000000000.0}, "fermi_level_below_the_valence_band_top_eV": {"300 K": [-0.07, -0.01, 0.08, 0.26], "600 K": [-0.22, -0.1, 0.04, 0.24], "900 K": [-0.4, -0.22, -0.03, 0.21]}, "conductivity_mass_in_electron_masses": {"300 K": [0.74, 0.76, 0.91, 1.5], "600 K": [0.99, 1.0, 1.1, 1.7], "900 K": [1.3, 1.3, 1.4, 2.0]}, "seebeck_mass_in_electron_masses": {"300 K": [0.79, 0.81, 1.0, 0.99], "600 K": [1.0, 1.0, 1.1, 1.2], "900 K": [1.2, 1.2, 1.2, 1.3]}, "highest_power_factor_over_relaxation_time_1e10_W_per_m_K2_s": {"300 K": 5.6, "600 K": 13, "900 K": 19}, "doping_at_that_power_factor_per_cm3": {"300 K": 3e+20, "600 K": 3e+20, "900 K": 4e+20}, "seebeck_coefficient_at_that_power_factor_microvolt_per_K": {"300 K": 86, "600 K": 147, "900 K": 165}, "with_a_coefficient_of_at_least_100_microvolt_per_K": {"highest_power_factor_over_relaxation_time_1e10_W_per_m_K2_s": {"300 K": 5.3}, "doping_at_that_power_factor_per_cm3": {"300 K": 2e+20}, "seebeck_coefficient_at_that_power_factor_microvolt_per_K": {"300 K": 101}}, "gap_of_these_bands_eV": 1.44}, "ground_state": {"method": "r²SCAN", "program": "dft", "energy_above_hull_meV_per_atom": 17, "magnetic_order": "none"}, "notes_on_the_results": {"notes": ["The bands are r²SCAN's, corrected by a fit to HSE06's own levels at 38 k-points. Near the edges the fit misses a point that is left out of it by about 2 meV, on average.", "The bands have a gap of 1.44 eV, against a gap of 0.98 eV in r²SCAN with spin–orbit coupling.", "Within 0.3 eV of their top, the valence bands have maxima at Γ (one valley).", "The sums count the calculated bands' states within 1.2 eV of the band edges, with BoltzTraP2's limit on the Fermi function's argument (fd._FD_XMAX) set to 60. For the second set, our script finds the mean squared velocity at each energy in bins of 0.005 meV, on up to eight randomly shifted k-meshes.", "BoltzTraP2 interpolated the bands from 210 k-points that symmetry leaves distinct, and misses further points near the edges by about 1 meV. The crystal's lattice planes lie up to 10.6 Å apart, so each k-point near a band edge was put on a line of 12 across the zone, at right angles to those planes. As a check, the sums were repeated with lines of half as many, and with a Fourier series that is smoother from one line to the next, each time with other random shifts. That changes the given tables of Seebeck coefficients and conductivities by 5% or less, with a coefficient's size taken as at least 86 μV/K and at most 500. Any that it changes by over 5%, or doesn't give, is null, as is an axis's coefficient wherever its conductivity is. So is any mass or power factor that rests on one, or itself changes by over 10%, or whose best doping isn't settled.", "The undoped values hang on the gap, and the coefficient above all on the assumption that electrons and holes have the same relaxation time. At 900 K they hold only for a perfect crystal, since a real one's defects can outnumber so few carriers. At 300 and 600 K so few carriers cross the gap that they aren't given.", "The highest power factor is sought among the dopings of 10¹⁷ to 10²¹ per cm³ that give the coefficient the carriers' own sign, and leave the Fermi level within 0.5 eV of the gap. At 300 K its coefficient is under 100 μV/K in size, so the carriers' own conduction of heat would leave a poor thermoelectric.", "The remaining notes are on the crystal's structure and ground state.", "The crystal lies 17 meV per atom above another structure of this formula, one built by analogy with a form of Tm₂S₃, in space group Ia-3.", "Another structure of this formula, a measured one (COD 4030479) in space group P2_1/m, lies 7 meV per atom below the crystal.", "At its size, the gap in r²SCAN is typically 20 to 40% too narrow, by our tests, and can be under half the real one."]}, "run_times": {"this_property": ["r²SCAN+SOC single point with band energies, 4 runs (20 atoms, 40 k-points): from 17 s (bands at 8 k-points) to 61 s (bands at 65 k-points) on 16 vCPUs (AMD EPYC), summing to 2.4 min.", "Gaussian-process model of a hybrid's correction to the bands, 3 runs: 1 to 2 s each on 4 vCPUs (Intel Xeon), summing to 4 s.", "HSE06+SOC single point with band energies, 3 runs (20 atoms, 12 k-points, light settings): from 96 s (bands at 12 k-points) to 1.9 min (bands at 9 k-points) on 32 vCPUs (AMD EPYC), summing to 5.2 min.", "r²SCAN+SOC single point with band energies, 2 runs (20 atoms, 40 k-points, bands at 57 k-points): 1.8 min each on 16 vCPUs (Intel Xeon).", "BoltzTraP2, band interpolation and Boltzmann transport, 3 runs (20 atoms, 15 bands): from 10 s (210 irreducible k-points) to 11 s (160 irreducible k-points) on 4 vCPUs (AMD EPYC), summing to 31 s.", "BoltzTraP2, band interpolation and search for valleys (20 atoms, 15 bands, 102 irreducible k-points): 3 s on 4 vCPUs (AMD EPYC).", "Together these used 4.4 vCPU-hours."]}}